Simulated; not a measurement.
{"material": "amorphous Hf₅₉Zr₄₁ oxynitride with 39% N", "family": "amorphous high-κ oxides", "design": {"base": "Hf", "second": "Zr", "second_percent": 41, "third": null, "third_percent": 0, "fourth": null, "fourth_percent": 0, "nitrogen": 39}, "nominal_atomic_percent": {"Hf": 22.07, "N": 24.41, "O": 38.18, "Zr": 15.33}, "method": "One cell of this glass, which learned potentials quenched from the melt and DFT then relaxed. One cell's values scatter about the glass's. Springs kept the hot anions from pairing. So fast a quench leaves more disorder than a real glass has, and the composition may really crystallise or unmix. VASP then calculated the cells in r²SCAN+rVV10 at one k-point, without spin. A learned potential proposes how the ions follow a strain or a field, and directions in which it slides are pinned. That can leave one cell's modulus a fifth too high. The moduli are Voigt's averages, an upper bound. Neighbours are counted within 1.32 times the cation's usual distance to its three nearest anions, and their means are over the cations. The mean bond length averages each kind of bond's median. The formation energy is from the elements' crystals and molecules, with no correction. The electrons' responses are plain r²SCAN's. The spectrum is of independent electrons on a finer mesh, with the empty bands raised by HSE06's shift. Tauc's line is fitted where α is 30,000 to 200,000 per cm, and no gap is given where it ends well below the cells' lowest transitions. The index is at 633 nm, from ε∞ in a finite field, with that spectrum's dispersion.", "check_against_measurements": {"summary": "Against measurements on dense films and bulk glasses of oxides and oxynitrides, this method's mean error, and its root-mean-square error in a change, were: density 1% low and 5% (45 cases); Young's modulus 18% low and 21% (29 cases); index 1% high and 3% (34 cases); dielectric constant κ 3% low and 37% (76 cases); Tauc gap 13% low and 23% (31 cases, and 1 with no value). Over amorphous materials of all sorts, they were 1% high and 2% for 50 bond lengths, and 1% high and 13% for 53 coordination numbers. No formation energy or thermal conductivity was compared.", "properties": {"density": {"bar": "met", "least_change_taken_as_resolved": "12%"}, "Young's modulus": {"bar": "missed, with an error in a change of 21% (23% among films), against a bar of 11% and 64% for predicting no change", "least_change_taken_as_resolved": "26%"}, "refractive index": {"bar": "missed, with an error in a change of 4.1% among films, against a bar of 3.5% and 19% for predicting no change", "least_change_taken_as_resolved": "7%"}, "dielectric constant κ": {"bar": "missed, with an error in a change of 37% (45% among films), against a bar of 15% and 90% for predicting no change", "least_change_taken_as_resolved": "57%"}, "Tauc gap": {"bar": "missed, with an error in a change of 23%, against a bar of 9% and 39% for predicting no change", "least_change_taken_as_resolved": "26%"}, "mean bond length": {"bar": "missed, with an error in a change of 2.7% among films, against a bar of 2% and 22% for predicting no change", "least_change_taken_as_resolved": "4%"}, "mean coordination number": {"bar": "missed, with an error in a change of 13% (15% among films), against a bar of 10% and 69% for predicting no change", "least_change_taken_as_resolved": "17%"}}}, "known_limit": "In the comparison with measurements, five of nine films with much La or Zr had a calculated κ of 1.6 to 1.8 times the measured one, though two of LaLuO₃ had a third too little. So a rise in κ that comes from adding either may not be real.", "atoms_in_the_cell": {"Hf": 22, "N": 24, "O": 38, "Zr": 15}, "density_g_per_cm3": 8.267, "youngs_modulus_gpa": 177.809, "mean_coordination": 6.162, "mean_bond_length_angstrom": 2.15, "formation_energy_ev_per_atom": -2.889, "static_dielectric_constant": 25.511, "refractive_index": 2.467, "tauc_gap_ev": 3.056, "bulk_modulus_gpa": 156.9, "shear_modulus_gpa": 67.808, "electronic_dielectric_constant": 5.714, "hse06_gap_between_levels_at_gamma_ev": 2.875, "failures": [], "structure_from_the_learned_potential": {"cubic_cell_side_angstrom": 10.792, "positions_angstrom": {"Hf": [[4.525, 4.254, 9.49], [4.594, 6.036, 4.682], [5.634, 0.995, 0.341], [10.007, 1.47, 2.446], [4.646, 2.544, 6.239], [7.172, 0.258, 4.986], [4.864, 8.865, 10.282], [7.668, 9.014, 2.142], [1.111, 2.303, 8.482], [1.54, 5.293, 9.042], [1.752, 8.63, 9.857], [10.19, 7.382, 0.751], [8.138, 7.683, 9.128], [7.436, 7.489, 5.445], [6.669, 10.202, 8.109], [2.585, 2.042, 0.597], [4.538, 1.387, 3.184], [10.24, 5.307, 3.364], [1.717, 9.973, 1.876], [7.201, 5.021, 7.579], [10.237, 5.701, 6.483], [2.094, 3.57, 4.077]], "N": [[8.344, 3.95, 9.146], [8.237, 9.216, 4.254], [8.069, 0.7, 6.837], [3.414, 8.53, 8.633], [8.671, 9.614, 8.696], [5.037, 10.644, 9.374], [3.391, 5.377, 8.248], [2.672, 10.073, 6.324], [3.976, 5.347, 0.401], [6.21, 8.23, 8.902], [0.259, 10.371, 3.32], [3.685, 0.399, 1.494], [8.495, 6.747, 7.308], [3.935, 6.747, 2.822], [6.134, 2.01, 2.009], [9.252, 3.547, 3.174], [5.447, 10.369, 3.837], [1.798, 3.459, 10.007], [5.932, 3.186, 7.758], [5.997, 2.188, 4.738], [1.188, 6.796, 10.445], [3.118, 8.574, 0.789], [0.304, 4.365, 5.081], [5.967, 6.124, 6.284]], "O": [[0.327, 4.112, 7.816], [5.893, 4.901, 3.535], [8.611, 3.91, 6.425], [0.273, 9.476, 0.277], [9.072, 7.51, 2.463], [3.094, 2.915, 2.399], [0.941, 1.067, 1.302], [9.41, 2.183, 0.609], [8.948, 6.255, 4.726], [3.659, 4.241, 5.237], [8.706, 10.749, 1.715], [10.164, 1.13, 8.926], [2.874, 9.562, 3.676], [8.618, 1.353, 4.092], [5.75, 7.806, 4.22], [6.427, 9.171, 6.333], [10.297, 5.365, 1.334], [0.668, 2.064, 3.901], [8.582, 8.73, 0.261], [7.387, 0.923, 9.845], [4.414, 2.429, 10.407], [0.492, 7.168, 5.191], [0.829, 7.819, 2.329], [5.971, 5.647, 9.087], [0.089, 9.578, 5.78], [5.994, 9.875, 1.067], [0.782, 6.662, 7.67], [6.147, 7.601, 1.394], [2.933, 2.083, 7.506], [8.985, 6.301, 10.286], [3.127, 1.665, 4.759], [1.547, 5.091, 2.882], [2.104, 0.669, 9.59], [0.691, 9.302, 8.233], [0.279, 1.398, 6.419], [7.188, 4.503, 1.274], [3.572, 7.489, 5.959], [5.073, 0.424, 6.709]], "Zr": [[9.826, 2.762, 5.284], [5.539, 5.724, 1.641], [7.11, 3.226, 3.261], [9.921, 10.547, 7.359], [3.393, 0.098, 8.133], [9.277, 10.762, 10.505], [4.527, 8.829, 2.498], [10.277, 8.574, 3.959], [2.429, 6.375, 1.478], [1.587, 8.254, 6.617], [4.653, 6.928, 7.828], [7.752, 2.289, 8.312], [8.89, 4.196, 0.294], [4.467, 9.47, 5.439], [1.441, 0.305, 4.913]]}}, "structure_relaxed_by_dft": {"cubic_cell_side_angstrom": 10.781, "positions_angstrom": {"Hf": [[4.588, 4.221, 9.438], [4.566, 6.025, 4.66], [5.61, 0.996, 0.341], [9.988, 1.464, 2.442], [4.626, 2.574, 6.254], [7.167, 0.257, 4.984], [4.914, 8.778, 10.311], [7.664, 8.999, 2.115], [1.096, 2.294, 8.471], [1.557, 5.269, 9.045], [1.768, 8.595, 9.844], [10.177, 7.372, 0.745], [8.144, 7.672, 9.101], [7.421, 7.49, 5.426], [6.659, 10.218, 8.119], [2.555, 2.096, 0.609], [4.511, 1.419, 3.193], [10.225, 5.306, 3.371], [1.72, 9.998, 1.847], [7.212, 5.02, 7.535], [10.265, 5.698, 6.496], [2.064, 3.571, 4.111]], "N": [[8.338, 3.962, 9.153], [8.212, 9.201, 4.219], [8.081, 0.69, 6.811], [3.429, 8.498, 8.619], [8.683, 9.594, 8.681], [5.031, 10.578, 9.41], [3.413, 5.296, 8.215], [2.687, 10.071, 6.33], [3.966, 5.322, 0.388], [6.218, 8.207, 8.856], [0.26, 10.371, 3.298], [3.66, 0.428, 1.506], [8.497, 6.728, 7.267], [3.946, 6.738, 2.795], [6.09, 2.061, 1.99], [9.259, 3.523, 3.17], [5.397, 10.38, 3.864], [1.666, 3.454, 10.044], [5.927, 3.178, 7.789], [5.975, 2.209, 4.738], [1.197, 6.774, 10.447], [3.111, 8.572, 0.793], [0.279, 4.345, 5.083], [5.954, 6.118, 6.255]], "O": [[0.348, 4.124, 7.789], [5.894, 4.928, 3.538], [8.584, 3.827, 6.46], [0.278, 9.455, 0.261], [9.05, 7.497, 2.448], [3.058, 2.935, 2.418], [0.922, 1.08, 1.285], [9.382, 2.156, 0.602], [8.927, 6.243, 4.715], [3.647, 4.246, 5.249], [8.701, 10.718, 1.71], [10.131, 1.149, 8.897], [2.846, 9.548, 3.672], [8.608, 1.342, 4.087], [5.698, 7.834, 4.217], [6.46, 9.181, 6.326], [10.308, 5.369, 1.341], [0.661, 2.048, 3.902], [8.565, 8.711, 0.247], [7.366, 0.905, 9.806], [4.375, 2.416, 10.379], [0.483, 7.148, 5.197], [0.814, 7.808, 2.336], [5.989, 5.644, 9.065], [0.109, 9.565, 5.751], [5.956, 9.885, 1.117], [0.805, 6.67, 7.687], [6.086, 7.609, 1.281], [2.952, 2.101, 7.531], [9.029, 6.286, 10.244], [3.115, 1.693, 4.782], [1.54, 5.105, 2.92], [2.078, 0.695, 9.58], [0.725, 9.315, 8.216], [0.309, 1.4, 6.426], [7.213, 4.532, 1.277], [3.558, 7.466, 5.956], [5.088, 0.422, 6.75]], "Zr": [[9.811, 2.724, 5.278], [5.527, 5.71, 1.614], [7.092, 3.243, 3.257], [9.929, 10.523, 7.338], [3.399, 0.109, 8.165], [9.289, 10.755, 10.487], [4.512, 8.83, 2.526], [10.287, 8.568, 3.933], [2.419, 6.346, 1.48], [1.601, 8.246, 6.611], [4.638, 6.898, 7.803], [7.79, 2.301, 8.293], [8.917, 4.195, 0.298], [4.49, 9.468, 5.466], [1.463, 0.303, 4.908]]}}, "run_times": ["melt and quench on the learned potential PET-MAD-S 1.6 (with VASP's single points, to correct its pressure), 6 runs (96 to 99 atoms): 4,544 to 10,945 s each on 4 vCPUs (AMD EPYC).", "r²SCAN+rVV10 relaxation in VASP, 6 runs (96 to 99 atoms): 366 to 1,463 s each on 16 vCPUs (AMD EPYC, Intel Xeon).", "r²SCAN response to a field in VASP, 4 runs (96 to 99 atoms): 1,810 to 2,724 s each on 16 vCPUs (AMD EPYC).", "r²SCAN+rVV10 force constants in VASP, 4 runs (96 to 99 atoms): 843 to 1,056 s each on 16 vCPUs (AMD EPYC, Intel Xeon).", "r²SCAN+rVV10 elastic constants in VASP, 6 runs (96 to 99 atoms): 969 to 1,775 s each on 16 vCPUs (AMD EPYC, Intel Xeon).", "HSE06 levels in VASP, 4 runs (96 to 99 atoms): 244 to 352 s each on 16 vCPUs (AMD EPYC, Intel Xeon).", "r²SCAN optical spectrum in VASP, 4 runs (96 to 99 atoms): 443 to 992 s each on 16 vCPUs (AMD EPYC)."]}